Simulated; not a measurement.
{"formula": "ZrTi2Ni3PdAs4", "space_group": "Pm", "property": "relaxed structure and formation energy", "method": {"name": "r²SCAN", "program": "dft", "known_error": "On compounds other than oxides and halides in our tests, it missed measured formation enthalpies by 0.06 eV per atom and volumes by 1.6% on average. Its competing phases and elements may have used any of our builds. Put on one zero, their energies agreed within 0.13 meV per atom in nine of ten, but about one magnetic run in fifty ended in another state."}, "notes": ["A learned potential took the relaxation's first steps, and DFT finished it. No distortion of lower symmetry was looked for, except any that an order of spins or orbitals brings, so the crystal may be unstable against one.", "The hull is built from a list of measured and predicted phases of these elements, in the same method. Most of those were relaxed by a learned potential and then loosely by DFT, which in a few left the potential's cell as it was.", "In our tests the cohesive energies of 22 transition metals missed by 0.4 eV per atom on average, and a compound carries its elements' errors in proportion.", "The states at the Fermi level are averaged over about 0.1 eV.", "A label such as Ti1 counts that element's sites, in the structure's order.", "The formation energy is relative to ω-Zr (lower in r²SCAN than its usual form), ω-Ti (lower in r²SCAN than its usual form), ferromagnetic fcc Ni, fcc Pd (ferromagnetic in r²SCAN, unlike the real metal; the moments lower that metal by about 10 meV per Pd atom) and black As (not its usual form).", "Our list of phases has no other structure of this formula, so none was compared."], "structure": {"cell": {"a": 6.415, "b": 3.761, "c": 7.124, "beta": 91.25}, "sites": [["Zr", "1a", 0, 0, 0], ["Ti", "1a", 0.4914, 0, 0.8499], ["Ti", "1b", 0.5517, 0.5, 0.4768], ["Ni", "1a", 0.4161, 0, 0.2225], ["Ni", "1a", 0.872, 0, 0.6193], ["Ni", "1b", 0.6636, 0.5, 0.1114], ["Pd", "1b", 0.1692, 0.5, 0.7199], ["As", "1a", 0.2743, 0, 0.5217], ["As", "1a", 0.7823, 0, 0.3042], ["As", "1b", 0.2944, 0.5, 0.0648], ["As", "1b", 0.7668, 0.5, 0.7918]], "relaxed_in": "r²SCAN", "before_relaxation": {"source": "a calculated one from the Open Quantum Materials Database", "space_group": "Pm", "cell": {"a": 6.383, "b": 3.784, "c": 7.222, "beta": 90.68}, "sites": [["Zr", "1a", 0, 0, 0], ["Ti", "1a", 0.4934, 0, 0.8547], ["Ti", "1b", 0.5565, 0.5, 0.4821], ["Ni", "1a", 0.4171, 0, 0.2281], ["Ni", "1a", 0.8804, 0, 0.6191], ["Ni", "1b", 0.6662, 0.5, 0.1151], ["Pd", "1b", 0.1766, 0.5, 0.7273], ["As", "1a", 0.2749, 0, 0.5265], ["As", "1a", 0.7882, 0, 0.3079], ["As", "1b", 0.293, 0.5, 0.073], ["As", "1b", 0.7689, 0.5, 0.794]]}}, "values": {"formation_energy_eV_per_atom": -0.779, "energy_above_hull_meV_per_atom": 36, "cohesive_energy_eV_per_atom": 4.83, "band_gap_eV": 0.0, "states_at_fermi_level_per_eV_per_atom": 0.21, "unenhanced_sommerfeld_coefficient_mJ_per_K2_per_mol_of_atoms": 0.49, "density_g_per_cm3": 7.43, "volume_Å3_per_atom": 15.62, "magnetic_order": "none", "dimensions_of_bonding": 3, "is_polar": true, "nearest_neighbours_Å": {"Ni–As": 2.31, "Pd–As": 2.46, "Zr–As": 2.6, "Ti–As": 2.61}, "neighbours": {"Zr": "5 As (1 at 2.60, 2 at 2.70 and 2 at 2.81 Å), 4 Ni (1 at 2.82, 2 at 2.98 and 1 at 3.07 Å), 2 Pd at 2.97 Å and 2 Ti at 3.35 and 3.41 Å", "Ti1": "5 As (2 at 2.62, 1 at 2.70 and 2 at 2.75 Å), 4 Ni (1 at 2.71, 2 at 2.85 and 1 at 2.97 Å), 2 Pd at 2.93 Å, 2 Ti at 3.29 Å and 2 Zr at 3.35 and 3.41 Å", "Ti2": "5 As (3 at 2.61 and 2 at 2.70 Å), 5 Ni (1 at 2.72, 2 at 2.74 and 2 at 2.95 Å), 1 Pd at 3.03 Å and 2 Ti at 3.29 Å [1 more As at 3.34 Å]", "Ni1": "4 As (2 at 2.32, 1 at 2.34 and 1 at 2.41 Å), 2 Ni at 2.60 Å, 3 Ti (1 at 2.71 and 2 at 2.74 Å) and 1 Zr at 3.07 Å [NiAs₄ tetrahedron, angles 100 to 116°]", "Ni2": "4 As (1 at 2.31, 2 at 2.35 and 1 at 2.69 Å), 2 Pd at 2.76 Å, 1 Zr at 2.82 Å and 3 Ti (2 at 2.95 and 1 at 2.97 Å)", "Ni3": "4 As (1 at 2.38, 1 at 2.39 and 2 at 2.44 Å), 2 Ni at 2.60 Å, 3 Ti (1 at 2.72 and 2 at 2.85 Å) and 2 Zr at 2.98 Å [NiAs₄ tetrahedron, angles 99 to 117°]", "Pd": "4 As (2 at 2.46, 1 at 2.57 and 1 at 2.64 Å), 2 Ni at 2.76 Å, 3 Ti (2 at 2.93 and 1 at 3.03 Å) and 2 Zr at 2.97 Å [PdAs₄ tetrahedron, angles 96 to 118°]", "As1": "2 Ni at 2.34 and 2.69 Å, 2 Pd at 2.46 Å and 3 Ti (2 at 2.61 and 1 at 2.70 Å)", "As2": "4 Ni (1 at 2.31, 1 at 2.41 and 2 at 2.44 Å), 1 Zr at 2.60 Å and 2 Ti at 2.70 Å", "As3": "3 Ni (2 at 2.32 and 1 at 2.38 Å), 1 Pd at 2.57 Å, 2 Zr at 2.70 Å and 2 Ti at 2.75 Å", "As4": "3 Ni (2 at 2.35 and 1 at 2.39 Å), 3 Ti (1 at 2.61 and 2 at 2.62 Å), 1 Pd at 2.64 Å and 2 Zr at 2.81 Å"}, "shortest_distances_of_other_pairs_Å": {"Zr–Zr": 3.76, "Pd–Pd": 3.76}, "lowest_mixture_of_other_formulas": [{"formula": "Ti3Ni4As4", "space_group": "Pm", "share_of_atoms": 0.667, "formation_energy_eV_per_atom": -0.76, "structure_is_from": "OQMD"}, {"formula": "Zr3Pd4As4", "space_group": "Pm", "share_of_atoms": 0.242, "formation_energy_eV_per_atom": -0.934, "structure_is_from": "OQMD"}, {"formula": "Zr2Ni3As3", "space_group": "Pnma", "share_of_atoms": 0.073, "formation_energy_eV_per_atom": -0.861, "structure_is_from": "OQMD"}, {"formula": "Zr2NiAs2", "space_group": "P6_3/mmc", "share_of_atoms": 0.014, "formation_energy_eV_per_atom": -1.142, "structure_is_from": "the Materials Project"}, {"formula": "ZrPd3", "space_group": "P6_3/mmc", "share_of_atoms": 0.004, "formation_energy_eV_per_atom": -0.847, "structure_is_from": "the Materials Project"}], "energy_above_that_mixture_meV_per_atom": 36}, "notes_on_the_results": {"notes": ["Through its 5 As, Zr shares edges with 2 Zr, 2 Ti, 4 Ni and 2 Pd, and corners with 8 Ti and 8 Ni. Through its 5 As, Ti1 shares edges with 2 Zr, 4 Ti, 4 Ni and 2 Pd, and corners with 4 Zr, 6 Ni and 2 Pd. Through its 5 As, Ti2 shares edges with 4 Ti, 5 Ni and 1 Pd, and corners with 4 Zr, 5 Ni and 3 Pd. Through its 4 As, Ni1 shares edges with 1 Zr, 3 Ti and 2 Ni, and corners with 3 Zr, 3 Ti, 4 Ni (Ni–As–Ni 108 to 129°) and 4 Pd. Through its 4 As, Ni2 shares edges with 1 Zr, 3 Ti and 2 Pd, and corners with 3 Zr, 5 Ti and 8 Ni (Ni–As–Ni 106 to 129°). Through its 4 As, Ni3 shares edges with 2 Zr, 3 Ti and 2 Ni, and corners with 2 Zr, 3 Ti, 6 Ni (Ni–As–Ni 101 to 128°) and 2 Pd. Through its 4 As, Pd shares edges with 2 Zr, 3 Ti and 2 Ni, and corners with 5 Ti, 6 Ni and 2 Pd (Pd–As–Pd 100°).", "No lower state came from starting with parallel or opposed spins.", "It has no gap, as the valence and conduction bands overlap, by at least 0.31 eV."]}, "run_times": {"relaxation_and_ground_state": ["The learned potential PET-OMat, first guess at the structure, which DFT may not use (11 atoms): 10 s on 4 vCPUs (AMD EPYC).", "r²SCAN single point, 4 runs (11 atoms): from 17 s (192 k-points, light settings) to 29 s (48 k-points, spin-polarised) on 4 vCPUs (Intel Xeon), summing to 88 s.", "r²SCAN single point, 8 runs: from 13 s (11 atoms, 192 k-points, spin-polarised, light settings) to 35 s (22 atoms, 96 k-points, spin-polarised, light settings) on 16 vCPUs (AMD EPYC), summing to 3.1 min.", "r²SCAN relaxation (11 atoms, 216 k-points, 7 steps): 26 s on 16 vCPUs (AMD EPYC).", "r²SCAN single point with band energies, 3 runs (11 atoms, 252 k-points): from 11 s (bands at 35 k-points) to 62 s (bands at 1,235 k-points) on 16 vCPUs (AMD EPYC), summing to 95 s.", "Together these used 88 vCPU-minutes."]}}